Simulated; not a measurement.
{"formula": "C8H10K4O13", "space_group": "C2", "property": "surface energy and band edges", "of": {"face": "(0 0 1)", "termination": "H, with KO2 at 0.15 Å beneath it as cut"}, "method": {"name": "r²SCAN+rVV10 on a slab, with HSE06 for the band edges that are marked so", "program": "dft", "known_error": "In our tests on ten faces, ionisation energies were on average 0.4 eV off in HSE06 and 0.8 in r²SCAN, and up to 1.1 and 1.7 too low (MgO), and seven faces' affinities 0.3 and 0.4 eV off on average, and up to 0.9 and 1.2; the surface energy is untested."}, "notes": ["The band edges are the crystal's own, and leave out the face's states in the gap.", "The cut breaks 10.5 K–O (2.69 to 2.76 Å) bonds per nm², for the two new faces together.", "The slab is bare and stoichiometric. A learned potential (PET-OMat) chose its cut and starting positions, from which r²SCAN+rVV10 relaxed it, with its middle held. A reconstruction may have been missed.", "The remaining notes are on the crystal's structure and ground state.", "The gap in r²SCAN+rVV10 is typically 20 to 30% too narrow, by our tests."], "structure": {"cell": {"a": 15.364, "b": 4.975, "c": 12.489, "beta": 127.84}, "sites": [["K", "4c", 0.1203, 0, 0.3873], ["K", "4c", 0.16, 0.4742, 0.1581], ["H", "4c", 0.0266, 0.9735, 0.9642], ["H", "4c", 0.0163, 0.4726, 0.599], ["H", "4c", 0.1123, 0.9523, 0.6303], ["H", "4c", 0.1424, 0.2594, 0.8114], ["H", "4c", 0.2048, 0.947, 0.0246], ["C", "4c", 0.0582, 0.5706, 0.8336], ["C", "4c", 0.0948, 0.5778, 0.669], ["C", "4c", 0.1417, 0.4799, 0.8114], ["C", "4c", 0.1687, 0.5019, 0.6299], ["O", "2a", 0, 0.0955, 0], ["O", "4c", 0.0379, 0.4811, 0.2478], ["O", "4c", 0.0762, 0.8583, 0.6625], ["O", "4c", 0.0896, 0.7352, 0.9283], ["O", "4c", 0.1816, 0.2556, 0.6205], ["O", "4c", 0.2108, 0.6902, 0.6089], ["O", "4c", 0.2485, 0.5857, 0.9072]], "relaxed_in": "r²SCAN+rVV10", "starting_structure": "a measured one from the Crystallography Open Database", "slab": {"atoms": 105, "thickness_A": 29.6, "surface_cell": {"a": 4.97, "b": 8.07, "gamma": 107.9}}}, "values": {"surface_energy_J_per_m2": 0.29, "ionisation_energy_eV": 5.98, "electron_affinity_eV": 0.98, "ionisation_energy_hse06_eV": 6.82, "electron_affinity_hse06_eV": 0.5, "gap_at_face_eV": 4.82, "filled_surface_states_above_valence_top_eV": 0.18, "tensile_surface_stress_averaged_over_directions_N_per_m": -0.1, "outer_atoms_move_out_from_slab_middle_A": {"H": 0.04}}, "ground_state": {"method": "r²SCAN+rVV10", "program": "dft", "energy_above_hull_meV_per_atom": 124, "magnetic_order": "none"}, "run_times": {"this_property": ["The learned potential PET-OMat, first guess at the structure, which DFT may not use (35 atoms): 13 s on 4 vCPUs (Intel Xeon).", "The learned potential PET-OMat, screening and relaxations of candidate slabs, 5 runs: from 3.9 min (at most 128 atoms, 1 face) to 18 min (at most 128 atoms, 12 faces) on 16 vCPUs, summing to 39 min.", "r²SCAN+rVV10 relaxation in a fixed cell, 4 runs (8 k-points, cell with vacuum): from 59 s (70 atoms, 9 steps) to 85 s (105 atoms, 8 steps) on 16 vCPUs (Intel Xeon), summing to 5.1 min.", "r²SCAN+rVV10 single point, 19 runs: from 6 s (35 atoms, 45 k-points) to 11 min (175 atoms, 42 k-points, cell with vacuum) on 16 vCPUs, summing to 39 min.", "r²SCAN+rVV10 single point with band energies, 4 runs: from 6 s (35 atoms, 24 k-points, bands at 1 k-point) to 2.9 min (105 atoms, 15 k-points, bands at 26 k-points, cell with vacuum) on 16 vCPUs (Intel Xeon), summing to 5.1 min.", "HSE06 single point with band energies (35 atoms, 24 k-points, bands at 2 k-points): 15 s on 16 vCPUs (AMD EPYC).", "HSE06 single point, 2 runs (70 atoms, cell with vacuum): 2.0 min (9 k-points) and 2.1 min (6 k-points) on 16 vCPUs (Intel Xeon).", "Together these used 25 vCPU-hours.", "These runs were for 5 cuts of its faces together."]}}